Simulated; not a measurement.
{"formula": "BaSrAuP", "space_group": "F-43m", "property": "relaxed structure and formation energy", "method": {"name": "r²SCAN+rVV10", "program": "our DFT code", "known_error": "On compounds with a large volume per atom in our tests, it missed measured formation enthalpies by 0.06 eV per atom and volumes by 1.7% on average. Its competing phases and elements may have used one too. Put on one zero, their energies agreed within 0.13 meV per atom in nine of ten, but about one magnetic run in fifty ended in another state."}, "notes": ["A learned potential took the relaxation's first steps, and DFT finished it. No distortion of lower symmetry was looked for, except any that an order of spins or orbitals brings, so the crystal may be unstable against one.", "The values with spin–orbit coupling rest on a further run, with no atom moved. All the others leave it out. In our tests on six compounds, our DFT code and VASP differed by 0.01 eV per atom on average in the coupling's effect on the formation energy.", "The hull is built from a list of measured and predicted phases of these elements, in the same method. Most of those were relaxed by a learned potential and then loosely by DFT, which in a few left the potential's cell as it was.", "In our tests the cohesive energies of 22 transition metals missed by 0.4 eV per atom on average, and a compound carries its elements' errors in proportion.", "Our list of phases has no other structure of this formula, so none was compared."], "caution": "Some of these results are doubtful; see the notes after them.", "structure": {"cell": {"a": 7.657}, "sites": [["Ba", "4a", 0, 0, 0], ["Sr", "4b", 0.5, 0.5, 0.5], ["Au", "4c", 0.25, 0.25, 0.25], ["P", "4d", 0.75, 0.75, 0.75]], "relaxed_in": "r²SCAN+rVV10", "before_relaxation": {"source": "a calculated one from the Alexandria database", "space_group": "F-43m", "cell": {"a": 7.762}, "sites": [["Ba", "4a", 0, 0, 0], ["Sr", "4b", 0.5, 0.5, 0.5], ["Au", "4c", 0.25, 0.25, 0.25], ["P", "4d", 0.75, 0.75, 0.75]]}}, "values": {"formation_energy_eV_per_atom": -1.031, "energy_above_hull_meV_per_atom": 67, "cohesive_energy_eV_per_atom": 3.91, "band_gap_eV": 0.84, "gap_is_direct": false, "least_direct_gap_eV": 1.15, "density_g_per_cm3": 6.7, "volume_Å3_per_atom": 28.06, "magnetic_order": "none", "formation_energy_with_spin_orbit_eV_per_atom": -1.009, "band_gap_with_spin_orbit_eV": 0.78, "least_direct_gap_with_spin_orbit_eV": 1.08, "dimensions_of_bonding": 3, "is_polar": false, "nearest_neighbours_Å": {"Ba–Au": 3.32, "Sr–Au": 3.32, "Sr–P": 3.32}, "neighbours": {"Ba": "4 Au at 3.32 Å, 4 P at 3.32 Å and 6 Sr at 3.83 Å [BaP₄ tetrahedron]", "Sr": "4 Au at 3.32 Å, 4 P at 3.32 Å and 6 Ba at 3.83 Å [SrP₄ tetrahedron]", "Au": "4 Sr at 3.32 Å and 4 Ba at 3.32 Å", "P": "4 Sr at 3.32 Å and 4 Ba at 3.32 Å [PSr₄Ba₄ cube]"}, "lowest_mixture_of_other_formulas": [{"formula": "Sr8AuP5", "space_group": "I-4", "share_of_atoms": 0.438, "formation_energy_eV_per_atom": -1.241, "structure_is_from": "Alexandria"}, {"formula": "BaAu2", "space_group": "P6/mmm", "share_of_atoms": 0.3, "formation_energy_eV_per_atom": -0.771, "structure_is_from": "the Materials Project"}, {"formula": "Ba8AuP5", "space_group": "I-4", "share_of_atoms": 0.263, "formation_energy_eV_per_atom": -1.233, "structure_is_from": "Alexandria"}], "energy_above_that_mixture_meV_per_atom": 67}, "notes_on_the_results": {"notes": ["Through its 4 P, Ba shares edges with 6 Sr, and corners with 12 Ba (Ba–P–Ba 109°) and 4 Sr. Through its 4 P, Sr shares edges with 6 Ba, and corners with 4 Ba and 12 Sr (Sr–P–Sr 109°). That count leaves out Au.", "The formation energy is relative to bcc Ba, fcc Sr (ferromagnetic in r²SCAN+rVV10, unlike the real metal; the moments lower that metal by about 8 meV per Sr atom), fcc Au and black P (measured enthalpies usually start from red P or else from white P, which lies higher).", "No moments survive from a start with parallel spins.", "The band gap is indirect, from L to a point near k = (0.45, 0, 0). The least direct gap lies at a point near k = (0.45, 0, 0). Here k is in the reciprocal axes of the conventional cell.", "At its size, the gap in r²SCAN+rVV10 is typically 20 to 40% too narrow, by our tests, and can be under half the real one."]}, "run_times": {"relaxation_and_ground_state": ["The learned potential PET-MAD, first guess at the structure, which DFT may not use (4 atoms): 15 s on 4 vCPUs (AMD EPYC).", "Our DFT code, r²SCAN+rVV10 single point, 3 runs (4 atoms): from 6 s (4×4×4 k-mesh) to 9 s (5×5×5 k-mesh, spin-polarised) on 4 vCPUs, summing to 23 s.", "Our DFT code, r²SCAN+rVV10 relaxation (4 atoms, 6×6×6 k-mesh, 4 steps): 9 s on 4 vCPUs (AMD EPYC).", "Our DFT code, r²SCAN+rVV10 single point with band energies, 4 runs (4 atoms, 5×5×5 k-mesh): from 7 s (bands at 11 k-points) to 9 s (bands at 21 k-points) on 4 vCPUs (AMD EPYC), summing to 33 s.", "Our DFT code, r²SCAN+rVV10+SOC single point with band energies (4 atoms, 4×4×4 k-mesh, bands at 9 k-points): 9 s on 4 vCPUs (AMD EPYC).", "Together these used 5.9 vCPU-minutes."]}}